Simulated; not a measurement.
{"material": "Ru on H-terminated diamond(001)", "family": "contacts to diamond", "design": {"semiconductor": "diamond", "face": "(001)", "contact": "Ru", "termination": "H"}, "name": "Ru on H-terminated diamond(001)", "semiconductor": "diamond", "semiconductor_face": "(001)", "contact": "Ru", "contact_structure": "hcp", "contact_space_group": "P6_3/mmc", "spin": "none, so any magnetic order is left out", "terminating_element": "H", "segregated_element": null, "method": "Periodic cells of alternating semiconductor and contact, each with two interfaces and its own orientation of the contact, which takes the strain. The learned potential PET-MAD chose each cell's endings and arrangement. Our DFT code then relaxed all but the semiconductor's middle in r²SCAN (PAW, 480 eV). The shape in which cell 2 was searched couldn't hold the diamond's dimers in straight rows, so after its relaxation it was doubled, its dimers were aligned, and the potential and then r²SCAN relaxed it again, on the same k-points. A barrier joins r²SCAN's Fermi level to the bulk's HSE06 band edges through the electrostatic potential in that middle, with spin–orbit coupling in the valence edge. It and the interface energy are means of the cell's two interfaces. The interface energy is against the bulk semiconductor and the strained contact, whose strain energy is the learned potential's, at the chemical potentials given, which are in the middle of any range that is left free, and against the pure element for any added atoms. That with no reservoir has each cell at the potentials that favour it least, of those that the two crystals allow. A relaxation has settled once its forces are under 0.12 eV/Å and the next step promises under 0.03 eV, or once they are under 0.35 eV/Å and two steps have gained under 0.03 eV.", "check_against_measurements": {"summary": "This method failed its comparison with measurements on such contacts. Against published hole barriers of 38 contacts on bare or terminated diamond, it was 0.62 eV off (root mean square), and 0.31 eV too high on average. The difference between two contacts or terminations was 0.66 eV off, which ties with the 0.67 eV of predicting none. Compounds and interface energies are unchecked. That comparison came before terminated faces were made to keep their order, and a rerun of most of those cases was no better. The calculated gap is 5.30 eV, against a measured 5.47 (as quoted by Baumann and Nemanich, Journal of Applied Physics 83, 2072, 1998). So these values are this method's, and aren't known to be a real contact's.", "properties": {}}, "notes": ["every interface is clean and at 0 K; the search lets the outer 3 to 4 Å of each crystal mix, which for a reactive metal can take up most or all of the contact, as that may be only 11 Å thick", "the search is short and can miss the lowest arrangement, and the barriers have no image lowering or band bending", "the k-mesh is shifted to leave out the zone's centre, so states at a band's very edge aren't sampled; a negative barrier means that the Fermi level lies in the band, and its size is rough", "VASP supplied the band edges' small steps from the k-mesh to the true extrema, and the spin–orbit shift", "each face has one terminating atom for each of its outer atoms, and the search favoured arrangements that keep that layer on it under the contact"], "caution": "Some of these results are doubtful; see the notes after them.", "electron_barrier_eV": 4.91, "hole_barrier_eV": 0.38, "hse06_band_gap_eV": 5.3, "interface_energy_J_per_m2": 3.25, "interface_energy_with_no_reservoir_J_per_m2": 3.25, "values_are": "means over the cells", "cells_without_a_result": 0, "barrier_standard_error_eV": 0.1, "barrier_standard_error_is": "from the 0.14 eV by which such a contact's cells usually scatter", "chemical_potentials_against_the_elements_eV": {"C": 0.0, "Ru": 0.0}, "cells": [{"contact_face": "(10-11)", "contact_strains_percent": [0.6, -4.1], "area_angstrom2": 50.7, "formula": "C160H16Ru56", "electron_barrier_eV": 4.93, "hole_barrier_eV": 0.37, "interface_energy_J_per_m2": 3.25, "k_mesh": [6, 4, 1], "largest_force_eV_per_angstrom": 0.228, "relaxation_settled": true, "thickest_mixed_layer_angstrom": 0.0, "contact_atoms": 56, "contact_atoms_over_3.6_angstrom_from_the_semiconductors": 56, "structure_from_the_learned_potential": {"lattice_angstrom": [[-5.035, 0.0, 0.0], [-2.518, -10.071, 0.0], [3.338, 3.411, 36.55]], "species": ["Ru", "Ru", "Ru", "Ru", "Ru", "Ru", "Ru", "Ru", "Ru", "Ru", "Ru", "Ru", "Ru", "Ru", "Ru", "Ru", "H", "H", "H", "H", "H", "H", "H", "H", "C", "C", "C", "C", "C", "C", "C", "C", "C", "C", "C", "C", "C", "C", "C", "C", "C", "C", "C", "C", "C", "C", "C", "C", "C", "C", "C", "C", "C", "C", "C", "C", "C", "C", "C", "C", "C", "C", "C", "C", "C", "C", "C", "C", "C", "C", "C", "C", "C", "C", "C", "C", "C", "C", "C", "C", "C", "C", "C", "C", "C", "C", "C", "C", "C", "C", "C", "C", "C", "C", "C", "C", "C", "C", "C", "C", "C", "C", "C", "C", "C", "C", "C", "C", "C", "C", "C", "C", "C", "C", "C", "C", "C", "C", "C", "C", "C", "C", "C", "C", "C", "C", "C", "C", "C", "C", "C", "C", "C", "C", "C", "C", "C", "C", "C", "C", "C", "C", "C", "C", "C", "C", "C", "C", "C", "C", "C", "C", "C", "C", "C", "C", "C", "C", "C", "C", "C", "C", "C", "C", "C", "C", "C", "C", "C", "C", "C", "C", "C", "C", "C", "C", "C", "C", "C", "C", "C", "C", "C", "C", "H", "H", "H", "H", "H", "H", "H", "H", "Ru", "Ru", "Ru", "Ru", "Ru", "Ru", "Ru", "Ru", "Ru", "Ru", "Ru", "Ru", "Ru", "Ru", "Ru", "Ru", "Ru", "Ru", "Ru", "Ru", "Ru", "Ru", "Ru", "Ru", "Ru", "Ru", "Ru", "Ru", "Ru", "Ru", "Ru", "Ru", "Ru", "Ru", "Ru", "Ru", "Ru", "Ru", "Ru", "Ru"], "cartesian_positions_angstrom": [[-3.46, -2.092, -13.835], [-6.611, -9.644, -13.832], [-2.834, -4.61, -13.83], [-2.205, -7.127, -13.827], [-4.078, -8.962, -13.534], [-5.335, -3.928, -13.534], [-0.927, -1.41, -13.536], [-4.705, -6.444, -13.529], [-2.724, -0.561, -11.817], [-2.093, -3.077, -11.813], [-5.878, -8.115, -11.809], [-1.471, -5.598, -11.808], [-4.581, -2.384, -11.557], [-2.702, -9.944, -11.552], [-3.96, -4.904, -11.548], [-3.334, -7.426, -11.546], [-3.772, -7.58, -8.956], [-3.785, -5.014, -8.953], [-3.766, -10.051, -8.951], [-3.777, -2.529, -8.943], [-1.259, -5.017, -8.945], [-1.254, -2.543, -8.949], [-6.281, -7.572, -8.942], [-6.293, -10.051, -8.939], [-3.773, -8.008, -7.943], [-3.771, -9.621, -7.941], [-1.262, -4.582, -7.942], [-3.778, -4.578, -7.943], [-3.783, -2.97, -7.939], [-6.289, -8.006, -7.936], [-1.261, -2.973, -7.941], [-6.288, -9.615, -7.936], [-5.031, -7.65, -7.128], [-2.522, -4.944, -7.137], [-5.032, -9.976, -7.127], [-5.037, -2.611, -7.132], [-5.038, -4.942, -7.135], [-2.518, -2.612, -7.135], [-2.514, -7.648, -7.129], [-2.513, -9.972, -7.127], [-5.03, -6.294, -6.32], [-2.515, -1.26, -6.316], [-2.523, -6.292, -6.316], [-5.033, -1.26, -6.314], [-2.527, -3.779, -6.144], [-5.046, -3.776, -6.144], [-5.028, -8.816, -6.136], [-2.516, -8.81, -6.137], [-3.778, -6.296, -5.386], [-6.291, -6.304, -5.395], [-1.26, -1.262, -5.39], [-3.771, -1.258, -5.388], [-1.268, -3.78, -5.295], [-6.29, -8.817, -5.291], [-3.787, -3.778, -5.29], [-3.773, -8.814, -5.288], [-1.257, -2.513, -4.457], [-3.775, -5.05, -4.454], [-6.296, -5.047, -4.46], [-3.776, -0.009, -4.445], [-3.776, -7.546, -4.452], [-6.295, -7.551, -4.451], [-1.258, -0.012, -4.453], [-3.781, -2.508, -4.454], [-5.036, -10.071, -3.561], [-5.036, -7.553, -3.561], [-5.036, -5.036, -3.561], [-2.518, -10.071, -3.561], [-2.518, -7.553, -3.561], [-2.518, -5.036, -3.561], [-2.518, -2.518, -3.561], [-5.036, -2.518, -3.561], [-5.036, -8.812, -2.67], [-5.036, -6.294, -2.67], [-5.036, -3.777, -2.67], [-2.518, -8.812, -2.67], [-2.518, -6.294, -2.67], [-2.518, -3.777, -2.67], [-2.518, -1.259, -2.67], [-5.036, -1.259, -2.67], [-1.259, -1.259, -1.78], [-3.777, -8.812, -1.78], [-3.777, -6.294, -1.78], [-3.777, -1.259, -1.78], [-6.294, -8.812, -1.78], [-6.294, -6.294, -1.78], [-1.259, -3.777, -1.78], [-3.777, -3.777, -1.78], [-3.777, -10.071, -0.89], [-3.777, -7.553, -0.89], [-3.777, -5.036, -0.89], [-3.777, 0.0, -0.89], [-6.294, -7.553, -0.89], [-6.294, -5.036, -0.89], [-1.259, -2.518, -0.89], [-3.777, -2.518, -0.89], [-5.036, -2.518, 0.0], [-2.518, -10.071, 0.0], [-2.518, -7.553, 0.0], [-2.518, -2.518, 0.0], [-5.036, -10.071, 0.0], [-5.036, -7.553, 0.0], [-5.036, -5.036, 0.0], [-2.518, -5.036, 0.0], [-5.036, -1.259, 0.89], [-2.518, -8.812, 0.89], [-2.518, -6.294, 0.89], [-2.518, -1.259, 0.89], [-5.036, -8.812, 0.89], [-5.036, -6.294, 0.89], [-5.036, -3.777, 0.89], [-2.518, -3.777, 0.89], [-3.777, -3.777, 1.78], [-3.777, -1.259, 1.78], [-6.294, -8.812, 1.78], [-1.259, -3.777, 1.78], [-1.259, -1.259, 1.78], [-3.777, -8.812, 1.78], [-3.777, -6.294, 1.78], [-6.294, -6.294, 1.78], [-3.777, -2.518, 2.67], [-6.294, -10.071, 2.67], [-6.294, -7.553, 2.67], [-1.259, -2.518, 2.67], [-3.777, -10.071, 2.67], [-3.777, -7.553, 2.67], [-3.777, -5.036, 2.67], [-1.259, -5.036, 2.67], [-2.518, -5.036, 3.561], [-2.518, -2.518, 3.561], [-5.036, -10.071, 3.561], [-5.036, -5.036, 3.561], [-5.036, -2.518, 3.561], [-2.518, -10.071, 3.561], [-2.518, -7.553, 3.561], [-5.036, -7.553, 3.561], [-2.52, -3.789, 4.446], [-2.517, -6.282, 4.452], [-5.035, -1.247, 4.447], [-2.513, -8.825, 4.452], [-5.045, -6.281, 4.446], [-2.52, -1.246, 4.452], [-5.034, -8.824, 4.45], [-5.042, -3.788, 4.452], [-1.256, -1.24, 5.337], [-6.295, -6.282, 5.346], [-3.784, -6.28, 5.332], [-3.777, -3.792, 5.334], [-6.29, -8.824, 5.346], [-1.267, -3.791, 5.342], [-3.782, -1.246, 5.341], [-3.776, -8.825, 5.34], [-1.261, -2.514, 6.175], [-3.775, -7.551, 6.176], [-3.78, -2.52, 6.176], [-6.297, -7.551, 6.185], [-3.777, -5.037, 6.278], [-1.259, -5.036, 6.286], [-1.259, 0.002, 6.284], [-6.294, -10.072, 6.283], [-2.521, -2.518, 7.023], [-5.04, -2.518, 7.028], [-2.521, -7.56, 7.032], [-5.033, -7.557, 7.024], [-2.522, -5.037, 7.21], [-5.033, -5.039, 7.209], [-2.518, -0.002, 7.21], [-2.518, -10.075, 7.209], [-5.041, -1.357, 8.018], [-5.03, -3.683, 8.017], [-2.521, -1.358, 8.017], [-2.519, -3.68, 8.015], [-2.52, -6.393, 8.018], [-5.038, -6.394, 8.015], [-5.035, -8.72, 8.017], [-2.518, -8.721, 8.022], [-1.262, -1.719, 8.821], [-3.777, -8.358, 8.825], [-3.779, -6.746, 8.826], [-1.256, -3.33, 8.822], [-6.295, -6.749, 8.823], [-3.781, -1.708, 8.823], [-3.776, -3.318, 8.825], [-6.291, -8.361, 8.824], [-1.261, -1.285, 9.827], [-1.254, -3.76, 9.828], [-6.299, -6.322, 9.832], [-3.778, -8.788, 9.838], [-3.783, -1.277, 9.831], [-3.775, -6.317, 9.84], [-3.78, -3.754, 9.834], [-6.298, -8.79, 9.832], [-3.995, -6.417, 12.389], [-3.373, -8.941, 12.392], [-4.625, -3.899, 12.395], [-5.26, -1.384, 12.398], [-5.858, -8.243, 12.657], [-1.448, -5.722, 12.657], [-2.714, -0.69, 12.664], [-2.081, -3.207, 12.664], [-3.256, -4.877, 14.376], [-7.036, -9.91, 14.377], [-2.626, -7.393, 14.375], [-3.885, -2.357, 14.38], [-5.126, -6.711, 14.671], [-4.5, -9.229, 14.673], [-5.756, -4.194, 14.674], [-1.352, -1.676, 14.678], [-1.836, -5.84, 16.463], [-2.466, -3.322, 16.465], [-6.243, -8.357, 16.463], [-3.096, -0.804, 16.465], [-4.342, -5.16, 16.784], [-4.972, -2.643, 16.786], [-3.713, -7.678, 16.783], [-0.566, -0.125, 16.785], [-5.464, -6.809, 18.534], [-1.058, -4.292, 18.535], [-4.835, -9.327, 18.534], [-1.688, -1.774, 18.535], [-2.935, -6.132, 18.861], [-3.565, -3.615, 18.862], [-2.306, -8.65, 18.861], [-4.194, -1.097, 18.862], [-4.056, -7.78, 20.61], [-4.686, -5.263, 20.612], [-0.909, -0.228, 20.612], [-5.315, -2.745, 20.614], [-6.562, -7.101, 20.931], [-2.156, -4.583, 20.933], [-5.932, -9.619, 20.931], [-2.786, -2.066, 20.934]]}, "structure_relaxed_in_r2scan": {"lattice_angstrom": [[-5.035, 0.0, 0.0], [-2.518, -10.071, 0.0], [3.372, 3.444, 36.71]], "species": ["Ru", "Ru", "Ru", "Ru", "Ru", "Ru", "Ru", "Ru", "Ru", "Ru", "Ru", "Ru", "Ru", "Ru", "Ru", "Ru", "H", "H", "H", "H", "H", "H", "H", "H", "C", "C", "C", "C", "C", "C", "C", "C", "C", "C", "C", "C", "C", "C", "C", "C", "C", "C", "C", "C", "C", "C", "C", "C", "C", "C", "C", "C", "C", "C", "C", "C", "C", "C", "C", "C", "C", "C", "C", "C", "C", "C", "C", "C", "C", "C", "C", "C", "C", "C", "C", "C", "C", "C", "C", "C", "C", "C", "C", "C", "C", "C", "C", "C", "C", "C", "C", "C", "C", "C", "C", "C", "C", "C", "C", "C", "C", "C", "C", "C", "C", "C", "C", "C", "C", "C", "C", "C", "C", "C", "C", "C", "C", "C", "C", "C", "C", "C", "C", "C", "C", "C", "C", "C", "C", "C", "C", "C", "C", "C", "C", "C", "C", "C", "C", "C", "C", "C", "C", "C", "C", "C", "C", "C", "C", "C", "C", "C", "C", "C", "C", "C", "C", "C", "C", "C", "C", "C", "C", "C", "C", "C", "C", "C", "C", "C", "C", "C", "C", "C", "C", "C", "C", "C", "C", "C", "C", "C", "C", "C", "H", "H", "H", "H", "H", "H", "H", "H", "Ru", "Ru", "Ru", "Ru", "Ru", "Ru", "Ru", "Ru", "Ru", "Ru", "Ru", "Ru", "Ru", "Ru", "Ru", "Ru", "Ru", "Ru", "Ru", "Ru", "Ru", "Ru", "Ru", "Ru", "Ru", "Ru", "Ru", "Ru", "Ru", "Ru", "Ru", "Ru", "Ru", "Ru", "Ru", "Ru", "Ru", "Ru", "Ru", "Ru"], "cartesian_positions_angstrom": [[-3.485, -2.111, -13.906], [-6.634, -9.664, -13.906], [-2.857, -4.629, -13.904], [-2.228, -7.146, -13.904], [-4.092, -8.978, -13.607], [-5.35, -3.943, -13.606], [-0.942, -1.425, -13.608], [-4.72, -6.46, -13.605], [-2.704, -0.571, -11.9], [-2.073, -3.087, -11.898], [-5.853, -8.124, -11.897], [-1.445, -5.606, -11.896], [-4.561, -2.384, -11.63], [-2.677, -9.94, -11.629], [-3.933, -4.903, -11.624], [-3.306, -7.422, -11.626], [-3.778, -7.574, -8.95], [-3.775, -5.014, -8.951], [-3.778, -10.047, -8.946], [-3.775, -2.542, -8.946], [-1.258, -5.012, -8.948], [-1.259, -2.542, -8.947], [-6.296, -7.576, -8.946], [-6.293, -10.045, -8.944], [-3.774, -8.002, -7.936], [-3.774, -9.621, -7.934], [-1.259, -4.589, -7.936], [-3.778, -4.585, -7.937], [-3.777, -2.966, -7.932], [-6.293, -8.001, -7.935], [-1.259, -2.968, -7.936], [-6.294, -9.621, -7.932], [-5.034, -7.642, -7.13], [-2.518, -4.947, -7.131], [-5.034, -9.982, -7.129], [-5.036, -2.607, -7.128], [-5.035, -4.948, -7.131], [-2.517, -2.606, -7.128], [-2.517, -7.642, -7.13], [-2.517, -9.983, -7.127], [-5.037, -6.295, -6.323], [-2.518, -1.258, -6.321], [-2.515, -6.295, -6.324], [-5.034, -1.259, -6.32], [-2.518, -3.778, -6.142], [-5.033, -3.779, -6.141], [-5.034, -8.812, -6.141], [-2.519, -8.812, -6.14], [-3.776, -6.296, -5.396], [-6.294, -6.295, -5.395], [-1.258, -1.257, -5.395], [-3.775, -1.263, -5.394], [-1.258, -3.782, -5.291], [-6.294, -8.811, -5.29], [-3.776, -3.774, -5.29], [-3.777, -8.814, -5.289], [-1.26, -2.509, -4.453], [-3.777, -5.045, -4.452], [-6.294, -5.05, -4.448], [-3.776, -0.013, -4.451], [-3.776, -7.544, -4.45], [-6.294, -7.542, -4.449], [-1.259, -0.012, -4.447], [-3.776, -2.508, -4.446], [-5.036, -10.071, -3.561], [-5.036, -7.553, -3.561], [-5.036, -5.036, -3.561], [-2.518, -10.071, -3.561], [-2.518, -7.553, -3.561], [-2.518, -5.036, -3.561], [-2.518, -2.518, -3.561], [-5.036, -2.518, -3.561], [-5.036, -8.812, -2.67], [-5.036, -6.294, -2.67], [-5.036, -3.777, -2.67], [-2.518, -8.812, -2.67], [-2.518, -6.294, -2.67], [-2.518, -3.777, -2.67], [-2.518, -1.259, -2.67], [-5.036, -1.259, -2.67], [-1.259, -1.259, -1.78], [-3.777, -8.812, -1.78], [-3.777, -6.294, -1.78], [-3.777, -1.259, -1.78], [-6.294, -8.812, -1.78], [-6.294, -6.294, -1.78], [-1.259, -3.777, -1.78], [-3.777, -3.777, -1.78], [-3.777, -10.071, -0.89], [-3.777, -7.553, -0.89], [-3.777, -5.036, -0.89], [-3.777, 0.0, -0.89], [-6.294, -7.553, -0.89], [-6.294, -5.036, -0.89], [-1.259, -2.518, -0.89], [-3.777, -2.518, -0.89], [-5.036, -2.518, 0.0], [-2.518, -10.071, 0.0], [-2.518, -7.553, 0.0], [-2.518, -2.518, 0.0], [-5.036, -10.071, 0.0], [-5.036, -7.553, 0.0], [-5.036, -5.036, 0.0], [-2.518, -5.036, 0.0], [-5.036, -1.259, 0.89], [-2.518, -8.812, 0.89], [-2.518, -6.294, 0.89], [-2.518, -1.259, 0.89], [-5.036, -8.812, 0.89], [-5.036, -6.294, 0.89], [-5.036, -3.777, 0.89], [-2.518, -3.777, 0.89], [-3.777, -3.777, 1.78], [-3.777, -1.259, 1.78], [-6.294, -8.812, 1.78], [-1.259, -3.777, 1.78], [-1.259, -1.259, 1.78], [-3.777, -8.812, 1.78], [-3.777, -6.294, 1.78], [-6.294, -6.294, 1.78], [-3.777, -2.518, 2.67], [-6.294, -10.071, 2.67], [-6.294, -7.553, 2.67], [-1.259, -2.518, 2.67], [-3.777, -10.071, 2.67], [-3.777, -7.553, 2.67], [-3.777, -5.036, 2.67], [-1.259, -5.036, 2.67], [-2.518, -5.036, 3.561], [-2.518, -2.518, 3.561], [-5.036, -10.071, 3.561], [-5.036, -5.036, 3.561], [-5.036, -2.518, 3.561], [-2.518, -10.071, 3.561], [-2.518, -7.553, 3.561], [-5.036, -7.553, 3.561], [-2.518, -3.79, 4.453], [-2.519, -6.281, 4.45], [-5.035, -1.245, 4.453], [-2.518, -8.826, 4.448], [-5.037, -6.281, 4.455], [-2.52, -1.245, 4.449], [-5.033, -8.826, 4.452], [-5.038, -3.79, 4.453], [-1.262, -1.244, 5.339], [-6.298, -6.28, 5.344], [-3.776, -6.28, 5.342], [-3.778, -3.793, 5.342], [-6.295, -8.827, 5.337], [-1.26, -3.792, 5.345], [-3.775, -1.244, 5.342], [-3.773, -8.826, 5.34], [-1.259, -2.516, 6.178], [-3.775, -7.554, 6.178], [-3.778, -2.518, 6.177], [-6.296, -7.556, 6.177], [-3.777, -5.037, 6.29], [-1.26, -5.036, 6.292], [-1.259, 0.0, 6.286], [-6.294, -10.069, 6.286], [-2.519, -2.52, 7.027], [-5.036, -2.519, 7.027], [-2.518, -7.554, 7.033], [-5.036, -7.553, 7.027], [-2.519, -5.038, 7.217], [-5.035, -5.037, 7.216], [-2.518, -0.0, 7.212], [-2.517, -10.071, 7.211], [-5.036, -1.349, 8.018], [-5.036, -3.688, 8.019], [-2.52, -1.35, 8.017], [-2.516, -3.688, 8.021], [-2.518, -6.385, 8.026], [-5.038, -6.386, 8.022], [-5.035, -8.722, 8.019], [-2.517, -8.726, 8.023], [-1.26, -1.709, 8.825], [-3.776, -8.363, 8.827], [-3.779, -6.744, 8.832], [-1.257, -3.328, 8.828], [-6.294, -6.741, 8.834], [-3.778, -1.711, 8.828], [-3.777, -3.33, 8.828], [-6.293, -8.361, 8.829], [-1.262, -1.285, 9.839], [-1.257, -3.751, 9.839], [-6.295, -6.318, 9.846], [-3.776, -8.789, 9.842], [-3.778, -1.288, 9.841], [-3.776, -6.316, 9.846], [-3.772, -3.754, 9.842], [-6.296, -8.785, 9.84], [-4.04, -6.428, 12.475], [-3.416, -8.948, 12.479], [-4.669, -3.91, 12.48], [-5.302, -1.394, 12.481], [-5.902, -8.244, 12.748], [-1.494, -5.725, 12.749], [-2.756, -0.691, 12.752], [-2.124, -3.208, 12.753], [-3.256, -4.872, 14.458], [-7.034, -9.907, 14.458], [-2.626, -7.39, 14.457], [-3.885, -2.354, 14.46], [-5.118, -6.704, 14.755], [-4.491, -9.221, 14.756], [-5.748, -4.186, 14.756], [-1.342, -1.668, 14.758], [-1.826, -5.83, 16.55], [-2.455, -3.311, 16.55], [-6.233, -8.346, 16.55], [-3.086, -0.794, 16.55], [-4.335, -5.152, 16.867], [-4.965, -2.635, 16.868], [-3.707, -7.67, 16.866], [-0.56, -0.117, 16.867], [-5.452, -6.801, 18.614], [-1.046, -4.284, 18.614], [-4.823, -9.319, 18.614], [-1.676, -1.766, 18.614], [-2.928, -6.122, 18.947], [-3.558, -3.605, 18.948], [-2.299, -8.64, 18.947], [-4.187, -1.087, 18.947], [-4.045, -7.771, 20.693], [-4.674, -5.254, 20.694], [-0.897, -0.218, 20.694], [-5.304, -2.736, 20.695], [-6.554, -7.094, 21.011], [-2.148, -4.577, 21.011], [-5.924, -9.613, 21.011], [-2.777, -2.059, 21.011]]}}, {"contact_face": "(10-11)", "contact_strains_percent": [1.0, -4.5], "area_angstrom2": 76.1, "formula": "C264H24Ru84", "electron_barrier_eV": 4.9, "hole_barrier_eV": 0.4, "interface_energy_J_per_m2": 3.24, "k_mesh": [6, 2, 1], "largest_force_eV_per_angstrom": 0.349, "relaxation_settled": true, "thickest_mixed_layer_angstrom": 0.0, "contact_atoms": 84, "contact_atoms_over_3.6_angstrom_from_the_semiconductors": 84, "structure_from_the_learned_potential": {"lattice_angstrom": [[-5.035, 0.0, 0.0], [-5.035, -15.106, 0.0], [-0.466, -1.701, 38.367]], "species": ["Ru", "Ru", "Ru", "Ru", "Ru", "Ru", "Ru", "Ru", "Ru", "Ru", "Ru", "Ru", "H", "H", "H", "H", "H", "H", "C", "C", "C", "C", "C", "C", "C", "C", "C", "C", "C", "C", "C", "C", "C", "C", "C", "C", "C", "C", "C", "C", "C", "C", "C", "C", "C", "C", "C", "C", "C", "C", "C", "C", "C", "C", "C", "C", "C", "C", "C", "C", "C", "C", "C", "C", "C", "C", "C", "C", "C", "C", "C", "C", "C", "C", "C", "C", "C", "C", "C", "C", "C", "C", "C", "C", "C", "C", "C", "C", "C", "C", "C", "C", "C", "C", "C", "C", "C", "C", "C", "C", "C", "C", "C", "C", "C", "C", "C", "C", "C", "C", "C", "C", "C", "C", "C", "C", "C", "C", "C", "C", "C", "C", "C", "C", "C", "C", "C", "C", "C", "C", "C", "C", "C", "C", "C", "C", "C", "C", "C", "C", "C", "C", "C", "C", "C", "C", "C", "C", "C", "C", "H", "H", "H", "H", "H", "H", "Ru", "Ru", "Ru", "Ru", "Ru", "Ru", "Ru", "Ru", "Ru", "Ru", "Ru", "Ru", "Ru", "Ru", "Ru", "Ru", "Ru", "Ru", "Ru", "Ru", "Ru", "Ru", "Ru", "Ru", "Ru", "Ru", "Ru", "Ru", "Ru", "Ru", "Ru", "Ru", "Ru", "Ru", "Ru", "Ru", "Ru", "Ru", "Ru", "Ru", "Ru", "Ru", "H", "H", "H", "H", "H", "H", "C", "C", "C", "C", "C", "C", "C", "C", "C", "C", "C", "C", "C", "C", "C", "C", "C", "C", "C", "C", "C", "C", "C", "C", "C", "C", "C", "C", "C", "C", "C", "C", "C", "C", "C", "C", "C", "C", "C", "C", "C", "C", "C", "C", "C", "C", "C", "C", "C", "C", "C", "C", "C", "C", "C", "C", "C", "C", "C", "C", "C", "C", "C", "C", "C", "C", "C", "C", "C", "C", "C", "C", "C", "C", "C", "C", "C", "C", "C", "C", "C", "C", "C", "C", "C", "C", "C", "C", "C", "C", "C", "C", "C", "C", "C", "C", "C", "C", "C", "C", "C", "C", "C", "C", "C", "C", "C", "C", "C", "C", "C", "C", "C", "C", "C", "C", "C", "C", "C", "C", "C", "C", "C", "C", "C", "C", "C", "C", "C", "C", "C", "C", "H", "H", "H", "H", "H", "H", "Ru", "Ru", "Ru", "Ru", "Ru", "Ru", "Ru", "Ru", "Ru", "Ru", "Ru", "Ru", "Ru", "Ru", "Ru", "Ru", "Ru", "Ru", "Ru", "Ru", "Ru", "Ru", "Ru", "Ru", "Ru", "Ru", "Ru", "Ru", "Ru", "Ru"], "cartesian_positions_angstrom": [[-6.84, -5.799, -14.736], [-2.645, -3.283, -14.731], [-3.482, -0.766, -14.734], [-4.349, -5.152, -14.438], [-5.189, -2.636, -14.435], [-0.99, -0.117, -14.438], [-5.415, -6.767, -12.711], [-6.258, -4.251, -12.705], [-2.054, -1.732, -12.709], [-2.917, -6.141, -12.443], [-3.754, -3.621, -12.437], [-4.586, -1.099, -12.442], [-6.274, -6.286, -9.838], [-6.268, -3.774, -9.838], [-3.803, -3.775, -9.842], [-3.799, -1.258, -9.837], [-3.794, -6.292, -9.836], [-1.236, -1.258, -9.841], [-5.842, -3.782, -8.831], [-5.846, -6.295, -8.83], [-4.224, -6.3, -8.824], [-4.229, -3.781, -8.827], [-4.231, -1.257, -8.829], [-0.809, -1.257, -8.833], [-6.204, -5.035, -8.02], [-3.873, -2.517, -8.027], [-3.863, -5.037, -8.02], [-1.157, -2.518, -8.031], [-6.198, -7.551, -8.01], [-3.872, -7.557, -8.01], [-2.514, 0.005, -7.222], [-2.513, -2.52, -7.222], [-5.034, -5.04, -7.031], [-2.516, -5.037, -7.21], [-2.517, -7.554, -7.206], [-5.036, -2.521, -7.037], [-2.518, -1.257, -6.3], [-5.036, -6.293, -6.177], [-2.518, -3.779, -6.29], [-2.516, -6.296, -6.284], [-5.036, -3.777, -6.184], [-5.035, -1.258, -6.191], [-1.274, -1.258, -5.349], [-3.76, -1.258, -5.349], [-3.759, -6.296, -5.341], [-6.312, -6.296, -5.338], [-3.758, -3.782, -5.346], [-1.278, -3.781, -5.346], [-3.755, -7.554, -4.449], [-6.312, -5.038, -4.448], [-3.757, -5.039, -4.449], [-1.275, -2.52, -4.455], [-3.76, -2.521, -4.456], [-6.315, -7.555, -4.448], [-5.036, -5.036, -3.561], [-5.036, -2.518, -3.561], [-2.518, -5.036, -3.561], [-2.518, -2.518, -3.561], [-2.518, 0.0, -3.561], [0.0, 0.0, -3.561], [-5.036, -3.777, -2.67], [-5.036, -1.259, -2.67], [-2.518, -3.777, -2.67], [-2.518, -1.259, -2.67], [-5.036, -6.294, -2.67], [-2.518, -6.294, -2.67], [-3.777, -6.294, -1.78], [-3.777, -3.777, -1.78], [-6.294, -6.294, -1.78], [-6.294, -3.777, -1.78], [-1.259, -1.259, -1.78], [-3.777, -1.259, -1.78], [-3.777, -5.036, -0.89], [-3.777, -2.518, -0.89], [-6.294, -5.036, -0.89], [-1.259, -2.518, -0.89], [-1.259, 0.0, -0.89], [-3.777, 0.0, -0.89], [-2.518, -7.553, 0.0], [-2.518, -5.036, 0.0], [-5.036, -7.553, 0.0], [-5.036, -5.036, 0.0], [-5.036, -2.518, 0.0], [-2.518, -2.518, 0.0], [-2.518, -6.294, 0.89], [-2.518, -3.777, 0.89], [-5.036, -6.294, 0.89], [-5.036, -3.777, 0.89], [-5.036, -1.259, 0.89], [-2.518, -1.259, 0.89], [-3.777, -1.259, 1.78], [-6.294, -6.294, 1.78], [-1.259, -1.259, 1.78], [-3.777, -6.294, 1.78], [-3.777, -3.777, 1.78], [-1.259, -3.777, 1.78], [-6.294, -7.553, 2.67], [-6.294, -5.036, 2.67], [-3.777, -7.553, 2.67], [-3.777, -5.036, 2.67], [-3.777, -2.518, 2.67], [-1.259, -2.518, 2.67], [-2.518, -2.518, 3.561], [-5.036, -7.553, 3.561], [-5.036, -2.518, 3.561], [-2.518, -7.553, 3.561], [-2.518, -5.036, 3.561], [-5.036, -5.036, 3.561], [-2.517, -1.26, 4.449], [-5.036, -3.778, 4.445], [-2.519, -6.291, 4.463], [-5.037, -6.295, 4.448], [-5.036, -1.262, 4.437], [-2.518, -3.775, 4.458], [-1.247, -1.262, 5.336], [-3.791, -3.776, 5.339], [-3.793, -6.294, 5.341], [-1.246, -3.779, 5.341], [-6.28, -6.295, 5.342], [-3.789, -1.261, 5.335], [-3.794, -2.518, 6.232], [-3.798, -5.035, 6.229], [-6.276, -5.038, 6.231], [-1.244, -2.519, 6.231], [-6.282, -7.553, 6.228], [-1.248, -0.001, 6.228], [-5.038, -0.0, 7.167], [-2.52, -5.035, 7.064], [-5.037, -2.519, 7.17], [-2.519, -2.514, 7.068], [-5.036, -5.031, 7.172], [-2.521, 0.006, 7.064], [-5.036, -1.261, 8.098], [-2.523, -6.292, 7.92], [-2.521, -3.776, 7.912], [-5.038, -3.779, 8.102], [-2.522, -1.259, 7.914], [-5.039, -6.296, 8.095], [-1.36, -1.258, 8.899], [-3.683, -1.255, 8.907], [-3.688, -6.295, 8.912], [-3.688, -3.778, 8.908], [-6.393, -6.295, 8.905], [-1.356, -3.778, 8.904], [-1.718, 0.001, 9.707], [-3.333, 0.004, 9.719], [-1.713, -5.036, 9.714], [-3.326, -5.036, 9.717], [-3.334, -2.514, 9.718], [-6.749, -2.514, 9.711], [-1.275, 0.001, 10.713], [-6.322, -7.549, 10.72], [-6.329, -5.035, 10.724], [-1.287, -2.508, 10.719], [-3.753, -5.038, 10.733], [-3.764, -2.511, 10.731], [-4.57, -2.65, 13.279], [-3.737, -5.171, 13.275], [-0.384, -0.138, 13.285], [-6.262, -4.539, 13.548], [-2.066, -2.022, 13.554], [-5.431, -7.058, 13.554], [-3.142, -3.636, 15.275], [-3.985, -1.116, 15.278], [-2.302, -6.152, 15.274], [-4.845, -5.505, 15.568], [-5.685, -2.99, 15.571], [-1.494, -0.472, 15.578], [-2.494, -2.085, 17.359], [-5.85, -7.12, 17.358], [-6.689, -4.602, 17.358], [-5.048, -1.432, 17.692], [-3.369, -6.466, 17.69], [-4.208, -3.95, 17.691], [-6.056, -3.056, 19.437], [-1.86, -0.537, 19.437], [-5.217, -5.573, 19.436], [-3.577, -2.396, 19.772], [-6.935, -7.431, 19.77], [-2.738, -4.914, 19.77], [-4.585, -4.019, 21.518], [-5.424, -1.502, 21.517], [-3.746, -6.536, 21.516], [-2.104, -3.366, 21.85], [-2.943, -0.848, 21.849], [-6.301, -5.883, 21.85], [-9.355, -13.353, -14.734], [-5.158, -10.834, -14.735], [-5.996, -8.317, -14.741], [-6.863, -12.704, -14.436], [-7.702, -10.189, -14.436], [-3.507, -7.671, -14.44], [-7.928, -14.32, -12.711], [-8.771, -11.804, -12.706], [-4.569, -9.285, -12.71], [-5.43, -13.691, -12.44], [-6.27, -11.17, -12.439], [-7.103, -8.652, -12.448], [-8.839, -13.847, -9.828], [-8.824, -11.339, -9.827], [-6.282, -11.335, -9.844], [-6.294, -8.812, -9.818], [-6.261, -13.849, -9.848], [-3.782, -8.819, -9.816], [-9.261, -11.327, -8.823], [-9.266, -13.84, -8.823], [-5.841, -13.841, -8.834], [-5.848, -11.328, -8.831], [-5.841, -8.81, -8.817], [-4.229, -8.815, -8.815], [-8.9, -12.588, -8.014], [-6.2, -10.071, -8.015], [-6.205, -12.588, -8.023], [-3.87, -10.071, -8.007], [-8.909, -15.103, -8.026], [-6.194, -15.102, -8.031], [-5.034, -7.547, -7.021], [-5.036, -10.08, -7.025], [-7.55, -12.588, -7.209], [-5.037, -12.582, -7.029], [-5.036, -15.1, -7.037], [-7.55, -10.071, -7.204], [-5.034, -8.815, -6.171], [-7.552, -13.845, -6.288], [-5.035, -11.33, -6.174], [-5.033, -13.845, -6.184], [-7.552, -11.328, -6.282], [-7.552, -8.812, -6.28], [-3.757, -8.812, -5.337], [-6.312, -8.811, -5.337], [-6.311, -13.842, -5.348], [-8.792, -13.843, -5.346], [-6.31, -11.326, -5.337], [-3.758, -11.328, -5.338], [-6.311, -15.101, -4.455], [-8.793, -12.588, -4.449], [-6.313, -12.587, -4.449], [-3.756, -10.069, -4.448], [-6.315, -10.068, -4.448], [-8.796, -15.102, -4.454], [-7.553, -12.589, -3.561], [-7.553, -10.071, -3.561], [-5.035, -12.589, -3.561], [-5.035, -10.071, -3.561], [-5.035, -7.553, -3.561], [-2.518, -7.553, -3.561], [-7.553, -11.33, -2.67], [-7.553, -8.812, -2.67], [-5.035, -11.33, -2.67], [-5.035, -8.812, -2.67], [-7.553, -13.848, -2.67], [-5.035, -13.848, -2.67], [-6.294, -13.848, -1.78], [-6.294, -11.33, -1.78], [-8.812, -13.848, -1.78], [-8.812, -11.33, -1.78], [-3.777, -8.812, -1.78], [-6.294, -8.812, -1.78], [-6.294, -12.589, -0.89], [-6.294, -10.071, -0.89], [-8.812, -12.589, -0.89], [-3.777, -10.071, -0.89], [-3.777, -7.553, -0.89], [-6.294, -7.553, -0.89], [-5.035, -15.106, 0.0], [-5.035, -12.589, 0.0], [-7.553, -15.106, 0.0], [-7.553, -12.589, 0.0], [-7.553, -10.071, 0.0], [-5.035, -10.071, 0.0], [-5.035, -13.848, 0.89], [-5.035, -11.33, 0.89], [-7.553, -13.848, 0.89], [-7.553, -11.33, 0.89], [-7.553, -8.812, 0.89], [-5.035, -8.812, 0.89], [-6.294, -8.812, 1.78], [-8.812, -13.848, 1.78], [-3.777, -8.812, 1.78], [-6.294, -13.848, 1.78], [-6.294, -11.33, 1.78], [-3.777, -11.33, 1.78], [-8.812, -15.106, 2.67], [-8.812, -12.589, 2.67], [-6.294, -15.106, 2.67], [-6.294, -12.589, 2.67], [-6.294, -10.071, 2.67], [-3.777, -10.071, 2.67], [-5.035, -10.071, 3.561], [-7.553, -15.106, 3.561], [-7.553, -10.071, 3.561], [-5.035, -15.106, 3.561], [-5.035, -12.589, 3.561], [-7.553, -12.589, 3.561], [-5.037, -8.811, 4.447], [-7.554, -11.332, 4.457], [-5.037, -13.845, 4.439], [-7.554, -13.847, 4.45], [-7.553, -8.815, 4.462], [-5.036, -11.329, 4.444], [-3.792, -8.811, 5.339], [-6.281, -11.328, 5.339], [-6.284, -13.844, 5.338], [-3.791, -11.327, 5.339], [-8.825, -13.845, 5.338], [-6.28, -8.81, 5.34], [-6.274, -10.069, 6.227], [-6.281, -12.586, 6.232], [-8.83, -12.586, 6.231], [-3.795, -10.068, 6.228], [-8.828, -15.108, 6.228], [-3.793, -7.553, 6.228], [-7.555, -7.551, 7.068], [-5.038, -12.586, 7.169], [-7.552, -10.068, 7.064], [-5.035, -10.074, 7.168], [-7.555, -12.589, 7.068], [-5.038, -7.554, 7.166], [-7.555, -8.81, 7.92], [-5.038, -13.845, 8.096], [-5.038, -11.325, 8.1], [-7.553, -11.326, 7.911], [-5.037, -8.812, 8.095], [-7.556, -13.839, 7.92], [-3.684, -8.81, 8.906], [-6.39, -8.808, 8.907], [-6.392, -13.845, 8.904], [-6.389, -11.322, 8.909], [-8.721, -13.846, 8.905], [-3.685, -11.329, 8.9], [-3.323, -7.554, 9.71], [-6.75, -7.552, 9.712], [-3.328, -12.589, 9.713], [-6.742, -12.586, 9.717], [-6.75, -10.064, 9.719], [-8.364, -10.072, 9.709], [-3.754, -7.554, 10.719], [-8.817, -15.1, 10.719], [-8.798, -12.589, 10.718], [-3.754, -10.07, 10.716], [-6.308, -12.592, 10.731], [-6.332, -10.063, 10.735], [-7.092, -10.205, 13.278], [-6.253, -12.727, 13.276], [-2.902, -7.691, 13.281], [-8.782, -12.093, 13.549], [-4.591, -9.576, 13.556], [-7.949, -14.611, 13.555], [-5.663, -11.19, 15.274], [-6.502, -8.671, 15.277], [-4.824, -13.704, 15.274], [-7.367, -13.06, 15.572], [-8.205, -10.543, 15.572], [-4.008, -8.023, 15.572], [-5.012, -9.638, 17.358], [-8.368, -14.674, 17.359], [-9.208, -12.156, 17.358], [-7.565, -8.984, 17.691], [-5.887, -14.02, 17.691], [-6.726, -11.502, 17.691], [-8.574, -10.608, 19.435], [-4.378, -8.09, 19.435], [-7.735, -13.126, 19.436], [-6.095, -9.949, 19.77], [-9.452, -14.985, 19.772], [-5.256, -12.467, 19.771], [-7.102, -11.572, 21.516], [-7.942, -9.054, 21.515], [-6.263, -14.09, 21.517], [-4.621, -10.919, 21.848], [-5.461, -8.4, 21.848], [-8.817, -13.436, 21.849]]}, "structure_relaxed_in_r2scan": {"lattice_angstrom": [[-5.035, 0.0, 0.0], [-5.035, -15.106, 0.0], [-0.41, -1.671, 38.504]], "species": ["Ru", "Ru", "Ru", "Ru", "Ru", "Ru", "Ru", "Ru", "Ru", "Ru", "Ru", "Ru", "H", "H", "H", "H", "H", "H", "C", "C", "C", "C", "C", "C", "C", "C", "C", "C", "C", "C", "C", "C", "C", "C", "C", "C", "C", "C", "C", "C", "C", "C", "C", "C", "C", "C", "C", "C", "C", "C", "C", "C", "C", "C", "C", "C", "C", "C", "C", "C", "C", "C", "C", "C", "C", "C", "C", "C", "C", "C", "C", "C", "C", "C", "C", "C", "C", "C", "C", "C", "C", "C", "C", "C", "C", "C", "C", "C", "C", "C", "C", "C", "C", "C", "C", "C", "C", "C", "C", "C", "C", "C", "C", "C", "C", "C", "C", "C", "C", "C", "C", "C", "C", "C", "C", "C", "C", "C", "C", "C", "C", "C", "C", "C", "C", "C", "C", "C", "C", "C", "C", "C", "C", "C", "C", "C", "C", "C", "C", "C", "C", "C", "C", "C", "C", "C", "C", "C", "C", "C", "H", "H", "H", "H", "H", "H", "Ru", "Ru", "Ru", "Ru", "Ru", "Ru", "Ru", "Ru", "Ru", "Ru", "Ru", "Ru", "Ru", "Ru", "Ru", "Ru", "Ru", "Ru", "Ru", "Ru", "Ru", "Ru", "Ru", "Ru", "Ru", "Ru", "Ru", "Ru", "Ru", "Ru", "Ru", "Ru", "Ru", "Ru", "Ru", "Ru", "Ru", "Ru", "Ru", "Ru", "Ru", "Ru", "H", "H", "H", "H", "H", "H", "C", "C", "C", "C", "C", "C", "C", "C", "C", "C", "C", "C", "C", "C", "C", "C", "C", "C", "C", "C", "C", "C", "C", "C", "C", "C", "C", "C", "C", "C", "C", "C", "C", "C", "C", "C", "C", "C", "C", "C", "C", "C", "C", "C", "C", "C", "C", "C", "C", "C", "C", "C", "C", "C", "C", "C", "C", "C", "C", "C", "C", "C", "C", "C", "C", "C", "C", "C", "C", "C", "C", "C", "C", "C", "C", "C", "C", "C", "C", "C", "C", "C", "C", "C", "C", "C", "C", "C", "C", "C", "C", "C", "C", "C", "C", "C", "C", "C", "C", "C", "C", "C", "C", "C", "C", "C", "C", "C", "C", "C", "C", "C", "C", "C", "C", "C", "C", "C", "C", "C", "C", "C", "C", "C", "C", "C", "C", "C", "C", "C", "C", "C", "H", "H", "H", "H", "H", "H", "Ru", "Ru", "Ru", "Ru", "Ru", "Ru", "Ru", "Ru", "Ru", "Ru", "Ru", "Ru", "Ru", "Ru", "Ru", "Ru", "Ru", "Ru", "Ru", "Ru", "Ru", "Ru", "Ru", "Ru", "Ru", "Ru", "Ru", "Ru", "Ru", "Ru"], "cartesian_positions_angstrom": [[-6.861, -5.822, -14.81], [-2.665, -3.305, -14.808], [-3.504, -0.788, -14.809], [-4.362, -5.179, -14.498], [-5.202, -2.662, -14.497], [-1.004, -0.144, -14.497], [-5.412, -6.766, -12.799], [-6.251, -4.248, -12.793], [-2.053, -1.731, -12.796], [-2.884, -6.153, -12.51], [-3.72, -3.635, -12.504], [-4.558, -1.116, -12.507], [-6.263, -6.289, -9.858], [-6.273, -3.781, -9.854], [-3.8, -3.778, -9.845], [-3.804, -1.258, -9.846], [-3.819, -6.295, -9.843], [-1.235, -1.258, -9.851], [-5.851, -3.777, -8.842], [-5.85, -6.292, -8.843], [-4.234, -6.295, -8.826], [-4.23, -3.775, -8.83], [-4.23, -1.258, -8.832], [-0.814, -1.256, -8.839], [-6.205, -5.036, -8.03], [-3.868, -2.515, -8.024], [-3.868, -5.035, -8.024], [-1.168, -2.516, -8.03], [-6.204, -7.549, -8.027], [-3.871, -7.555, -8.022], [-2.519, 0.0, -7.218], [-2.516, -2.519, -7.22], [-5.04, -5.035, -7.032], [-2.516, -5.032, -7.221], [-2.518, -7.553, -7.217], [-5.04, -2.518, -7.031], [-2.52, -1.26, -6.289], [-5.038, -6.292, -6.179], [-2.52, -3.777, -6.294], [-2.52, -6.291, -6.292], [-5.036, -3.776, -6.181], [-5.036, -1.259, -6.183], [-1.269, -1.259, -5.342], [-3.77, -1.257, -5.34], [-3.767, -6.294, -5.345], [-6.309, -6.293, -5.344], [-3.764, -3.778, -5.344], [-1.273, -3.777, -5.346], [-3.761, -7.551, -4.451], [-6.31, -5.034, -4.454], [-3.76, -5.036, -4.453], [-1.272, -2.519, -4.454], [-3.763, -2.518, -4.453], [-6.31, -7.551, -4.451], [-5.036, -5.036, -3.561], [-5.036, -2.518, -3.561], [-2.518, -5.036, -3.561], [-2.518, -2.518, -3.561], [-2.518, 0.0, -3.561], [0.0, 0.0, -3.561], [-5.036, -3.777, -2.67], [-5.036, -1.259, -2.67], [-2.518, -3.777, -2.67], [-2.518, -1.259, -2.67], [-5.036, -6.294, -2.67], [-2.518, -6.294, -2.67], [-3.777, -6.294, -1.78], [-3.777, -3.777, -1.78], [-6.294, -6.294, -1.78], [-6.294, -3.777, -1.78], [-1.259, -1.259, -1.78], [-3.777, -1.259, -1.78], [-3.777, -5.036, -0.89], [-3.777, -2.518, -0.89], [-6.294, -5.036, -0.89], [-1.259, -2.518, -0.89], [-1.259, 0.0, -0.89], [-3.777, 0.0, -0.89], [-2.518, -7.553, 0.0], [-2.518, -5.036, 0.0], [-5.036, -7.553, 0.0], [-5.036, -5.036, 0.0], [-5.036, -2.518, 0.0], [-2.518, -2.518, 0.0], [-2.518, -6.294, 0.89], [-2.518, -3.777, 0.89], [-5.036, -6.294, 0.89], [-5.036, -3.777, 0.89], [-5.036, -1.259, 0.89], [-2.518, -1.259, 0.89], [-3.777, -1.259, 1.78], [-6.294, -6.294, 1.78], [-1.259, -1.259, 1.78], [-3.777, -6.294, 1.78], [-3.777, -3.777, 1.78], [-1.259, -3.777, 1.78], [-6.294, -7.553, 2.67], [-6.294, -5.036, 2.67], [-3.777, -7.553, 2.67], [-3.777, -5.036, 2.67], [-3.777, -2.518, 2.67], [-1.259, -2.518, 2.67], [-2.518, -2.518, 3.561], [-5.036, -7.553, 3.561], [-5.036, -2.518, 3.561], [-2.518, -7.553, 3.561], [-2.518, -5.036, 3.561], [-5.036, -5.036, 3.561], [-2.517, -1.259, 4.451], [-5.033, -3.777, 4.446], [-2.517, -6.295, 4.456], [-5.034, -6.295, 4.446], [-5.034, -1.258, 4.446], [-2.516, -3.776, 4.456], [-1.245, -1.258, 5.337], [-3.79, -3.779, 5.343], [-3.79, -6.296, 5.342], [-1.241, -3.778, 5.342], [-6.279, -6.296, 5.342], [-3.788, -1.257, 5.339], [-3.785, -2.517, 6.227], [-3.789, -5.037, 6.232], [-6.272, -5.037, 6.229], [-1.242, -2.516, 6.225], [-6.275, -7.552, 6.233], [-1.244, 0.002, 6.224], [-5.031, 0.0, 7.173], [-2.512, -5.036, 7.062], [-5.032, -2.519, 7.174], [-2.513, -2.513, 7.063], [-5.032, -5.041, 7.179], [-2.512, 0.003, 7.065], [-5.027, -1.259, 8.102], [-2.516, -6.294, 7.92], [-2.514, -3.774, 7.913], [-5.027, -3.78, 8.1], [-2.513, -1.254, 7.911], [-5.027, -6.294, 8.106], [-1.343, -1.258, 8.902], [-3.678, -1.255, 8.91], [-3.684, -6.298, 8.921], [-3.681, -3.774, 8.914], [-6.377, -6.296, 8.91], [-1.342, -3.776, 8.904], [-1.707, -0.001, 9.705], [-3.322, -0.0, 9.724], [-1.706, -5.032, 9.71], [-3.326, -5.034, 9.72], [-3.322, -2.515, 9.715], [-6.744, -2.518, 9.704], [-1.289, -0.0, 10.722], [-6.321, -7.554, 10.726], [-6.32, -5.03, 10.722], [-1.292, -2.523, 10.718], [-3.76, -5.034, 10.735], [-3.741, -2.521, 10.732], [-4.63, -2.648, 13.35], [-3.794, -5.167, 13.344], [-0.44, -0.134, 13.349], [-6.299, -4.554, 13.634], [-2.103, -2.036, 13.64], [-5.462, -7.071, 13.638], [-3.152, -3.623, 15.338], [-3.993, -1.105, 15.34], [-2.313, -6.14, 15.337], [-4.849, -5.497, 15.649], [-5.688, -2.98, 15.65], [-1.494, -0.461, 15.652], [-2.496, -2.08, 17.431], [-5.854, -7.115, 17.43], [-6.692, -4.598, 17.431], [-5.049, -1.424, 17.761], [-3.371, -6.459, 17.76], [-4.209, -3.941, 17.76], [-6.043, -3.048, 19.5], [-1.847, -0.53, 19.5], [-5.204, -5.565, 19.5], [-3.56, -2.39, 19.844], [-6.918, -7.426, 19.843], [-2.721, -4.908, 19.844], [-4.555, -4.015, 21.584], [-5.395, -1.497, 21.584], [-3.716, -6.532, 21.583], [-2.072, -3.358, 21.913], [-2.912, -0.84, 21.914], [-6.269, -5.876, 21.912], [-9.378, -13.375, -14.808], [-5.182, -10.858, -14.809], [-6.021, -8.341, -14.812], [-6.878, -12.732, -14.495], [-7.718, -10.216, -14.496], [-3.522, -7.698, -14.499], [-7.93, -14.32, -12.796], [-8.766, -11.801, -12.791], [-4.568, -9.283, -12.796], [-5.403, -13.704, -12.508], [-6.238, -11.185, -12.503], [-7.074, -8.668, -12.508], [-8.84, -13.844, -9.844], [-8.854, -11.334, -9.849], [-6.269, -11.333, -9.852], [-6.268, -8.807, -9.847], [-6.284, -13.844, -9.853], [-3.812, -8.814, -9.846], [-9.267, -11.33, -8.834], [-9.264, -13.847, -8.834], [-5.852, -13.845, -8.842], [-5.846, -11.333, -8.834], [-5.847, -8.81, -8.831], [-4.23, -8.812, -8.832], [-8.906, -12.588, -8.025], [-6.205, -10.07, -8.029], [-6.208, -12.59, -8.03], [-3.871, -10.072, -8.025], [-8.905, -15.105, -8.023], [-6.207, -15.104, -8.028], [-5.04, -7.554, -7.026], [-5.038, -10.071, -7.03], [-7.555, -12.589, -7.222], [-5.04, -12.586, -7.032], [-5.04, -15.106, -7.03], [-7.554, -10.07, -7.219], [-5.036, -8.814, -6.182], [-7.555, -13.846, -6.294], [-5.037, -11.329, -6.178], [-5.039, -13.846, -6.182], [-7.554, -11.331, -6.292], [-7.555, -8.812, -6.289], [-3.769, -8.812, -5.342], [-6.304, -8.811, -5.344], [-6.309, -13.847, -5.346], [-8.802, -13.846, -5.346], [-6.308, -11.33, -5.343], [-3.765, -11.331, -5.343], [-6.307, -15.106, -4.454], [-8.796, -12.59, -4.453], [-6.311, -12.59, -4.454], [-3.761, -10.073, -4.451], [-6.31, -10.072, -4.451], [-8.799, -15.104, -4.453], [-7.553, -12.589, -3.561], [-7.553, -10.071, -3.561], [-5.035, -12.589, -3.561], [-5.035, -10.071, -3.561], [-5.035, -7.553, -3.561], [-2.518, -7.553, -3.561], [-7.553, -11.33, -2.67], [-7.553, -8.812, -2.67], [-5.035, -11.33, -2.67], [-5.035, -8.812, -2.67], [-7.553, -13.848, -2.67], [-5.035, -13.848, -2.67], [-6.294, -13.848, -1.78], [-6.294, -11.33, -1.78], [-8.812, -13.848, -1.78], [-8.812, -11.33, -1.78], [-3.777, -8.812, -1.78], [-6.294, -8.812, -1.78], [-6.294, -12.589, -0.89], [-6.294, -10.071, -0.89], [-8.812, -12.589, -0.89], [-3.777, -10.071, -0.89], [-3.777, -7.553, -0.89], [-6.294, -7.553, -0.89], [-5.035, -15.106, 0.0], [-5.035, -12.589, 0.0], [-7.553, -15.106, 0.0], [-7.553, -12.589, 0.0], [-7.553, -10.071, 0.0], [-5.035, -10.071, 0.0], [-5.035, -13.848, 0.89], [-5.035, -11.33, 0.89], [-7.553, -13.848, 0.89], [-7.553, -11.33, 0.89], [-7.553, -8.812, 0.89], [-5.035, -8.812, 0.89], [-6.294, -8.812, 1.78], [-8.812, -13.848, 1.78], [-3.777, -8.812, 1.78], [-6.294, -13.848, 1.78], [-6.294, -11.33, 1.78], [-3.777, -11.33, 1.78], [-8.812, -15.106, 2.67], [-8.812, -12.589, 2.67], [-6.294, -15.106, 2.67], [-6.294, -12.589, 2.67], [-6.294, -10.071, 2.67], [-3.777, -10.071, 2.67], [-5.035, -10.071, 3.561], [-7.553, -15.106, 3.561], [-7.553, -10.071, 3.561], [-5.035, -15.106, 3.561], [-5.035, -12.589, 3.561], [-7.553, -12.589, 3.561], [-5.034, -8.812, 4.447], [-7.551, -11.331, 4.457], [-5.033, -13.848, 4.443], [-7.552, -13.847, 4.448], [-7.552, -8.812, 4.458], [-5.032, -11.33, 4.448], [-3.791, -8.812, 5.346], [-6.277, -11.331, 5.345], [-6.28, -13.848, 5.331], [-3.788, -11.331, 5.347], [-8.823, -13.849, 5.333], [-6.278, -8.811, 5.345], [-6.272, -10.071, 6.233], [-6.276, -12.595, 6.225], [-8.819, -12.595, 6.227], [-3.788, -10.072, 6.235], [-8.817, -15.104, 6.226], [-3.789, -7.552, 6.234], [-7.55, -7.553, 7.067], [-5.031, -12.591, 7.173], [-7.547, -10.073, 7.068], [-5.031, -10.071, 7.186], [-7.546, -12.597, 7.062], [-5.032, -7.554, 7.183], [-7.551, -8.812, 7.921], [-5.026, -13.848, 8.105], [-5.026, -11.336, 8.104], [-7.548, -11.339, 7.914], [-5.026, -8.813, 8.108], [-7.548, -13.851, 7.916], [-3.683, -8.816, 8.922], [-6.376, -8.811, 8.913], [-6.376, -13.849, 8.908], [-6.376, -11.334, 8.908], [-8.713, -13.85, 8.913], [-3.679, -11.338, 8.913], [-3.325, -7.555, 9.726], [-6.743, -7.554, 9.715], [-3.322, -12.593, 9.724], [-6.742, -12.59, 9.71], [-6.741, -10.076, 9.711], [-8.363, -10.079, 9.722], [-3.758, -7.557, 10.736], [-8.776, -15.105, 10.738], [-8.776, -12.588, 10.737], [-3.758, -10.076, 10.729], [-6.317, -12.586, 10.728], [-6.31, -10.072, 10.724], [-7.146, -10.204, 13.348], [-6.313, -12.724, 13.344], [-2.956, -7.686, 13.348], [-8.82, -12.107, 13.631], [-4.621, -9.588, 13.637], [-7.983, -14.626, 13.638], [-5.672, -11.176, 15.335], [-6.511, -8.658, 15.337], [-4.832, -13.692, 15.337], [-7.368, -13.051, 15.65], [-8.207, -10.534, 15.648], [-4.011, -8.014, 15.65], [-5.014, -9.634, 17.43], [-8.372, -14.668, 17.431], [-9.21, -12.151, 17.43], [-7.567, -8.977, 17.759], [-5.889, -14.012, 17.761], [-6.728, -11.494, 17.759], [-8.561, -10.601, 19.499], [-4.365, -8.083, 19.499], [-7.722, -13.118, 19.5], [-6.078, -9.944, 19.843], [-9.435, -14.979, 19.845], [-5.239, -12.462, 19.844], [-7.072, -11.568, 21.583], [-7.912, -9.05, 21.582], [-6.234, -14.086, 21.584], [-4.59, -10.912, 21.912], [-5.429, -8.394, 21.912], [-8.786, -13.428, 21.913]]}}], "notes_on_the_results": {"notes": ["at hole barriers under 0.59 eV the Fermi level is inside r²SCAN's own valence band, whose holes may hold the barrier up"]}, "run_times": ["structure search with the learned potential PET-MAD, 3 runs (186 to 248 atoms): 1,394 to 1,648 s each on 16 vCPUs (AMD EPYC).", "r²SCAN relaxation in our DFT code, 2 runs (186 to 232 atoms): 478 to 1,062 s each on 16 vCPUs (AMD EPYC).", "r²SCAN single point in our DFT code (232 atoms): 1,307 s on 16 vCPUs (AMD EPYC).", "relaxation with the learned potential PET-MAD (372 atoms): 71 s on 16 vCPUs (Intel Xeon).", "r²SCAN relaxation in our DFT code (372 atoms): 2,072 s on 16 vCPUs (Intel Xeon).", "r²SCAN single point in our DFT code (372 atoms): 1,100 s on 16 vCPUs (Intel Xeon)."]}